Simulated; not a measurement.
{"formula": "SrHBr3", "space_group": "Pna2_1", "property": "refractive index and optical absorption", "method": {"name": "r²SCAN+rVV10 by independent particles, moved to HSE06's gap, without excitons, local fields, phonons or spin–orbit coupling", "program": "dft", "known_error": "In our tests on 54 crystals with direct gaps over 1.2 eV, it missed the refractive index measured below the gap by 3% on average, while Abbe numbers were about a quarter too high, and absorption near the edge was often only half the measured."}, "notes": ["The onsets rest on HSE06's gap, which is too narrow in such halides, and leave out excitons, which lower a real edge and so take back part of that error. In our tests on five, that gap lay from 1.5 eV under the measured edge of absorption to 0.3 above it.", "The remaining notes are on the crystal's structure and ground state.", "The gap of a halide in r²SCAN+rVV10 is typically 25 to 35% too narrow, by our tests."], "values": {"refractive_index_at_long_wavelengths": 1.82, "electronic_permittivity": 3.32, "refractive_index_at_589_nm": 1.86, "refractive_index_at_589_nm_by_polarisation": {"along a": 1.81, "along b": 1.9, "along c": 1.86}, "birefringence_at_long_wavelengths": 0.074, "birefringence_at_589_nm": 0.081, "abbe_number": 34, "onset_of_direct_absorption_at_1_per_μm_eV": 5.84, "onset_above_band_gap_eV": 0.26, "onset_of_direct_absorption_at_10_per_μm_eV": 6.28, "direct_absorption_at_589_nm_per_μm": 0, "efficiency_of_an_ideal_solar_cell_0.5_μm_thick_by_direct_absorption_percent": 0.0}, "structure": {"cell": {"a": 8.572, "b": 8.127, "c": 7.917}, "sites": [["Sr", "4a", 0.1377, 0.1295, 0], ["H", "4a", 0.0622, 0.6288, 0.0893], ["Br", "4a", 0.0004, 0.4955, 0.4665], ["Br", "4a", 0.1487, 0.8164, 0.2365], ["Br", "4a", 0.153, 0.8563, 0.7243]], "relaxed_in": "r²SCAN+rVV10", "starting_structure": "a calculated one from the Alexandria database"}, "ground_state": {"method": "r²SCAN+rVV10", "program": "dft", "energy_above_hull_meV_per_atom": 28, "magnetic_order": "none"}, "notes_on_the_results": {"notes": ["Every transition is moved up by 0.64 eV, which makes the least direct gap 5.58 eV, as in HSE06. That is also its band gap.", "The transition across r²SCAN+rVV10's least direct gap, at Γ, is weak: its Kane energy 2|p|²/m is 0.67 eV, as a mean over polarisations (0.00 along a, 2.0 along b and 0.00 along c). The first transition at that point whose mean Kane energy is 1 eV or more lies 0.20 eV higher.", "Some polarisation reaches 1 per μm at 5.80 eV, and at 5.93 eV all of them do, a spread of 0.13 eV. By axis, it is first reached at 5.93 eV along a, 5.80 eV along b and 5.81 eV along c.", "Up to 13 eV, the mean ε₂, smoothed by 0.1 eV, has peaks of 6.7 at 7.1 eV and 3.2 at 11.5 eV."]}, "run_times": {"this_property": ["HSE06 single point with band energies (20 atoms, 3×3×3 k-mesh, bands at 7 k-points): 24 s on 16 vCPUs (AMD EPYC).", "r²SCAN+rVV10 single point with independent-particle optics (20 atoms, 36 k-points, 18-point k-mesh for the optics, 183 bands, k·p interpolation between the k-points): 2.7 min on 4 vCPUs (Intel Xeon).", "r²SCAN+rVV10 single point with independent-particle optics (20 atoms, 36 k-points, 1 k-point for the optics, 75 empty bands): 2.3 min on 4 vCPUs (Intel Xeon).", "Together these used 26 vCPU-minutes."]}}